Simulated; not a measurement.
{"subject": "A step of wet etching: the Al–As bond of Al(OH)₂(H₂O)–AsH₂, attacked in water by HF, with 3 further water molecules", "context": "The cluster is a free molecule that stands for one site of AlAs, with no lattice to hold it. A metal starts with at most four neighbours here, fewer than it has in many solids, and so may react far more easily than its film. Its levels include its uptake of water, which is taken to be fast, so they aren't like for like with a nonmetal's. It can take up only the case's own few waters, which it shares with any second metal, so it may still have too few. The etchant is met in dilute HF. Clusters and etchants are crossed systematically, so this needn't be a workable etch, and one step's rate isn't a film's etch rate.", "cluster_smiles": "[OH][Al:1]([OH])(<-[OH2])[AsH2:2]", "etchant_smiles": "[FH:3]", "numbered_atoms": "1 is the centre, 2 leaves it, and 3 or an atom like it attacks. Protons on N, O, S and halogens are free to move, so the names are of the starting forms.", "total_charge": 0, "method": {"search": "A learned potential (OrbMol-v2), with a correction for the solvent that we fitted to DFT, searched at random for the complexes, intermediates and saddles, with protons passing directly or by way of the other molecules. It kept only paths on which the named etchant breaks the named bond, though a water may bind the centre too, and which leave the cluster's other bonds whole. So an attack by another of the molecules, on another bond or on a capping group may be faster. Most of that search ran on a quicker network that we taught to copy the potential, which then refined the lowest. A second search tried more of the waters on each metal, and other ways of sharing them and their protons, at the minima and saddles of the likelier paths, and a third did so again at those that then seemed to decide the barrier. DFT converged those that seemed clearly lower, and ωB97M-V chose among them. B3LYP-D4 binds each of a metal's ligands about 10 kJ/mol more weakly than ωB97M-V. That, and its liking for H₃O⁺, were then allowed for in choosing those forms, the paths and the side wells. All structures are closed shells, so no path by way of radicals, or of the solid's own electrons and holes, was searched.", "structures_and_vibrations": "B3LYP-D4 in PySCF, in a C-PCM continuum of water with SMD's radii (but at least 2 Å for metals), then converged the lowest candidates, followed each saddle downhill to both its ends by relaxations in short steps, and gave the vibrations, by differences of its forces. Its basis is def2-SVP on H to F, and def2-TZVP on heavier atoms without the main groups' f functions, with diffuse functions on N, chalcogens and halogens. Every structure, vibration and energy here is from DFT or beyond. ", "energies": "Final energies are single points by PySCF, in the def2-TZVPD basis with density fitting, in SMD's continuum of water at 25 °C, with SMD18's radii for Br and I and at least 2 Å for each metal. Elements past Kr have def2's scalar-relativistic core potentials, and there is no other relativity, no spin–orbit coupling and no counterpoise correction. The second continuum is C-PCM, with 1.2 times the van der Waals radii (1.32 Å for H, and at least 2.4 Å for metals) and no surface tensions. The values in a vacuum are on the same structures. There most ions with two or more negative charges don't bind their last electrons, which only the basis holds in. CCSD(T) is a composite estimate of its basis limit in a vacuum, with ωB97M-V's solvation energy added: Hartree–Fock in quadruple zeta, MP2's correlation extrapolated from triple and quadruple zeta (both by PySCF), and Psi4's DLPNO-CCSD(T) less its local MP2 in triple zeta, with its normal cut-offs, but for a tight one on pairs and looser ones on triples. The bases are jun-cc-pV(n+d)Z for H, B to F and Al to Cl, cc-pwCVnZ for the d block, and aug-cc-pwCVnZ less its highest diffuse shell for the heavier p block, with core potentials from Cu on. The d block's outer cores and the heavier p block's d shells are correlated, and other cores are frozen. On 14 small reactions of ours, the local approximation was 0.014 eV (0.6% of their mean size) from canonical CCSD(T) on average, and at most 0.04 eV (3%), and bound every complex a little too weakly.", "charges_and_bond_orders": "Charges, Wiberg's bond orders (both in intrinsic atomic orbitals) and frontier levels are ωB97M-V's in SMD. Atoms are numbered by their lines in that point's own structure, and angles are in degrees.", "free_energies": "A free energy adds to each method's energy the zero-point and thermal terms of a rigid rotor and harmonic oscillator, with Grimme's free-rotor entropy for soft modes, at 1 mol/L. Each state is the lowest arrangement that was found for it, with no symmetry number or entropy of conformers, so values are for one bond. Changes of conformer and of hydrogen bonds, the moves of protons away from an intermediate's centre or within the reactants' and products' complexes, and a metal's uptake of water are all taken to be fast.", "barriers_and_rates": "The barrier is the largest rise in free energy along the path, from the separate reactants, their complex, or any intermediate that is reached before that rise's top. B3LYP-D4, with estimated thermal terms, judges which minima off the path are so reached. But where such a minimum seemed deep enough to raise the barrier, and its way in lay within about 30 kJ/mol of that top, ωB97M-V at 25 °C settles it for all methods. Every method's barrier is along the path that is lowest by ωB97M-V, which needn't be its own lowest. Rates are Eyring's, with no tunnelling or recrossing. The continuum is that of pure water at 25 °C at every temperature, which is a rough stand-in for a hot or concentrated bath, and its own entropy is counted in the energy. Bringing molecules together costs a gas's entropy here, so a barrier from the separate reactants probably grows too fast with temperature, by roughly 15 kJ/mol in 100 K, and these rates give no reliable activation energy."}, "known_errors": "These calculations missed their check against measurements, in every method. On 31 measured rates of molecules in water, ωB97M-V's barriers are 13 kJ/mol (17%) off on average, which is over a hundredfold in rate. It orders 49 of 53 clearly different pairs of molecules' rates rightly, but its differences are about as far off as the measured ones are large. Against 19 etch rates of Si, Ge and their compounds, each taken as one site's barrier, it's 27 kJ/mol (30%) off, and orders only 16 of 21 clear pairs rightly, so it doesn't predict selectivities. Its 22 activation energies are 30 kJ/mol (51%) too low on average. No molecule tested an oxidation, fluoride's attack on Si, or any bond of Si or Ge but Si–O, and nothing tested HfO₂, ZrO₂, a low-k film or any III–V compound but AlN. For metals, ωB97M-V's barriers are 15 kJ/mol (29%) too low on average for eight exchanges on dissolved Al and Ga. Against nine etch rates of metals' oxides they are 44 (54%) too low, and order only 8 of 14 clear pairs rightly. In our own tests, three new searches in place of the one, with an earlier and less thorough way of following them up, moved 102 barriers by 4 kJ/mol (6%) on average, 13 of them by over 10, and by at most 26. Converging and vibrating the structures again in a triple-zeta basis on every atom moved 21 smaller cases' barriers by 1.2 kJ/mol (1.4%) on average, and by at most 4. The forces leave out the grid's response. Adding it, on a finer grid, moved 34 structures' free energies by 0.3 kJ/mol on average (0.4% of a typical barrier), and by at most 3.", "separate_reactants": {"about": "The zero of every level is the cluster alone at 1 mol/L, and the etchant together with its waters at 1 mol/L, each in the continuum. Its metal has taken up no more water there, so the other levels include any that it then binds.", "cluster": {"centre": "Al2", "centre's_charge": 1.34, "centre's_neighbours": [{"atoms": "Al2–As5", "group": "AsH₂, which leaves", "length_ang": 2.455, "bond_order": 0.82, "charge": -0.32}, {"atoms": "Al2–O1", "group": "OH", "length_ang": 1.747, "bond_order": 0.64, "charge": -1.0, "hydrogen_bonds_accepted": 0, "angle_from_the_leaving_atom": 115}, {"atoms": "Al2–O3", "group": "OH", "length_ang": 1.746, "bond_order": 0.65, "charge": -0.99, "hydrogen_bonds_accepted": 0, "angle_from_the_leaving_atom": 116}, {"atoms": "Al2–O4", "group": "OH₂", "length_ang": 1.915, "bond_order": 0.35, "charge": -0.7, "hydrogen_bonds_accepted": 0, "angle_from_the_leaving_atom": 111}], "highest_filled_eV": -8.456, "lowest_empty_eV": 0.601}, "etchant_with_its_waters": {"molecules": "HF + 3 H₂O", "highest_filled_eV": -11.694}}, "mechanism": "binding first: the metal takes a new group, beside its waters or in place of one, and the bond breaks afterwards", "lowest_path_found": [{"point": "the reactants' complex", "molecules": "AlAsH₆O₃ + HF + 3 H₂O", "free_energy_at_25_C_kJ_per_mol": {"ωB97M-V": -11.0, "PBE0-D3(BJ)": -21.0, "r²SCAN-D4": -21.7, "LC-ωPBE-D3(BJ)": -14.6, "ωB97M-V in C-PCM": -20.1}, "energy_without_thermal_terms_by_ωB97M-V_kJ_per_mol": -67.9, "centre": "Al2", "centre's_charge": 1.34, "centre's_neighbours": [{"atoms": "Al2–As5", "group": "AsH₂, which leaves", "length_ang": 2.448, "bond_order": 0.84, "charge": -0.31}, {"atoms": "Al2–O1", "group": "OH", "length_ang": 1.789, "bond_order": 0.53, "charge": -0.85, "hydrogen_bonds_accepted": 1, "angle_from_the_leaving_atom": 118}, {"atoms": "Al2–O3", "group": "OH", "length_ang": 1.756, "bond_order": 0.62, "charge": -0.94, "hydrogen_bonds_accepted": 1, "angle_from_the_leaving_atom": 109}, {"atoms": "Al2–O4", "group": "OH₂", "length_ang": 1.84, "bond_order": 0.43, "charge": -0.76, "hydrogen_bonds_accepted": 0, "angle_from_the_leaving_atom": 109}]}, {"point": "saddle 1", "what": "Between the two ends of its descents, Al2–F6 forms, H11 moves from O9 to O3 and H21 moves from F6 to O9.", "unstable_mode_per_cm": "121i", "that_mode_mostly_changes": ["Al2–F6"], "free_energy_at_25_C_kJ_per_mol": {"ωB97M-V": 18.1, "PBE0-D3(BJ)": 14.9, "r²SCAN-D4": 7.7, "LC-ωPBE-D3(BJ)": 18.2, "ωB97M-V in C-PCM": 5.5}, "energy_without_thermal_terms_by_ωB97M-V_kJ_per_mol": -39.9, "centre": "Al2", "centre's_charge": 1.28, "centre's_neighbours": [{"atoms": "Al2–As5", "group": "AsH₂, which leaves", "length_ang": 2.465, "bond_order": 0.82, "charge": -0.31}, {"atoms": "Al2–O1", "group": "OH", "length_ang": 1.77, "bond_order": 0.59, "charge": -0.94, "hydrogen_bonds_accepted": 1, "angle_from_the_leaving_atom": 122}, {"atoms": "Al2–O3", "group": "OH", "length_ang": 1.78, "bond_order": 0.57, "charge": -0.93, "hydrogen_bonds_accepted": 1, "angle_from_the_leaving_atom": 119}, {"atoms": "Al2–O4", "group": "OH₂", "length_ang": 1.917, "bond_order": 0.38, "charge": -0.73, "hydrogen_bonds_accepted": 0, "angle_from_the_leaving_atom": 98}, {"atoms": "Al2–F6", "group": "FH", "length_ang": 2.373, "bond_order": 0.17, "charge": -0.53, "hydrogen_bonds_accepted": 0, "angle_from_the_leaving_atom": 84}], "other_changing_bonds": [{"atoms": "F6–H21", "length_ang": 1.055, "bond_order": 0.5}, {"atoms": "O9–H21", "length_ang": 1.333, "bond_order": 0.31}]}, {"point": "intermediate 1", "what": "an intermediate with the bond whole, and a new group other than water on the metal", "molecules": "AlAsH₅O₂F + 4 H₂O", "free_energy_at_25_C_kJ_per_mol": {"ωB97M-V": -46.3, "PBE0-D3(BJ)": -52.9, "r²SCAN-D4": -53.7, "LC-ωPBE-D3(BJ)": -46.4, "ωB97M-V in C-PCM": -55.9}, "energy_without_thermal_terms_by_ωB97M-V_kJ_per_mol": -110.5, "centre": "Al2", "centre's_charge": 1.35, "centre's_neighbours": [{"atoms": "Al2–As5", "group": "AsH₂, which leaves", "length_ang": 2.445, "bond_order": 0.86, "charge": -0.29}, {"atoms": "Al2–O1", "group": "OH₂", "length_ang": 1.839, "bond_order": 0.44, "charge": -0.77, "hydrogen_bonds_accepted": 0, "angle_from_the_leaving_atom": 112}, {"atoms": "Al2–O3", "group": "OH", "length_ang": 1.772, "bond_order": 0.56, "charge": -0.91, "hydrogen_bonds_accepted": 2, "angle_from_the_leaving_atom": 114}, {"atoms": "Al2–F6", "group": "F", "length_ang": 1.711, "bond_order": 0.55, "charge": -0.66, "hydrogen_bonds_accepted": 0, "angle_from_the_leaving_atom": 113}]}, {"point": "saddle 2", "what": "Between the two ends of its descents, H16 moves from O9 to O8 and H20 moves from O8 to As5.", "unstable_mode_per_cm": "1151i", "that_mode_mostly_changes": ["O8–H20", "As5–H20"], "free_energy_at_25_C_kJ_per_mol": {"ωB97M-V": 6.3, "PBE0-D3(BJ)": -8.9, "r²SCAN-D4": -13.5, "LC-ωPBE-D3(BJ)": -2.0, "ωB97M-V in C-PCM": 1.4}, "energy_without_thermal_terms_by_ωB97M-V_kJ_per_mol": -51.9, "centre": "Al2", "centre's_charge": 1.42, "centre's_neighbours": [{"atoms": "Al2–As5", "group": "AsH₃, which leaves", "length_ang": 2.474, "bond_order": 0.68, "charge": -0.04}, {"atoms": "Al2–O1", "group": "OH", "length_ang": 1.758, "bond_order": 0.58, "charge": -0.94, "hydrogen_bonds_accepted": 1, "angle_from_the_leaving_atom": 108}, {"atoms": "Al2–O3", "group": "OH", "length_ang": 1.756, "bond_order": 0.59, "charge": -0.96, "hydrogen_bonds_accepted": 1, "angle_from_the_leaving_atom": 107}, {"atoms": "Al2–F6", "group": "F", "length_ang": 1.711, "bond_order": 0.55, "charge": -0.66, "hydrogen_bonds_accepted": 0, "angle_from_the_leaving_atom": 111}], "other_changing_bonds": [{"atoms": "As5–H20", "length_ang": 1.74, "bond_order": 0.58}, {"atoms": "O8–H20", "length_ang": 1.297, "bond_order": 0.35}]}, {"point": "intermediate 2", "what": "an intermediate with the bond whole, and a new group other than water on the metal", "molecules": "AlAsH₇O₃F + 3 H₂O", "free_energy_at_25_C_kJ_per_mol": {"ωB97M-V": -61.8, "PBE0-D3(BJ)": -55.2, "r²SCAN-D4": -65.7, "LC-ωPBE-D3(BJ)": -64.5, "ωB97M-V in C-PCM": -57.7}, "energy_without_thermal_terms_by_ωB97M-V_kJ_per_mol": -123.5, "centre": "Al2", "centre's_charge": 1.42, "centre's_neighbours": [{"atoms": "Al2–As5", "group": "AsH₃, which leaves", "length_ang": 2.649, "bond_order": 0.47, "charge": 0.28}, {"atoms": "Al2–O1", "group": "OH", "length_ang": 1.78, "bond_order": 0.58, "charge": -0.94, "hydrogen_bonds_accepted": 1, "angle_from_the_leaving_atom": 115}, {"atoms": "Al2–O3", "group": "OH₂", "length_ang": 1.948, "bond_order": 0.34, "charge": -0.74, "hydrogen_bonds_accepted": 0, "angle_from_the_leaving_atom": 85}, {"atoms": "Al2–O4", "group": "OH", "length_ang": 1.781, "bond_order": 0.58, "charge": -0.94, "hydrogen_bonds_accepted": 1, "angle_from_the_leaving_atom": 118}, {"atoms": "Al2–F6", "group": "F", "length_ang": 1.765, "bond_order": 0.48, "charge": -0.69, "hydrogen_bonds_accepted": 0, "angle_from_the_leaving_atom": 84}], "imaginary_modes_counted_as_real_per_cm": ["12i"]}, {"point": "saddle 3", "what": "Between the two ends of its descents, Al2–As5 breaks.", "unstable_mode_per_cm": "58i", "that_mode_mostly_changes": ["Al2–As5"], "free_energy_at_25_C_kJ_per_mol": {"ωB97M-V": -60.1, "PBE0-D3(BJ)": -52.3, "r²SCAN-D4": -63.2, "LC-ωPBE-D3(BJ)": -59.0, "ωB97M-V in C-PCM": -61.4}, "energy_without_thermal_terms_by_ωB97M-V_kJ_per_mol": -122.6, "centre": "Al2", "centre's_charge": 1.46, "centre's_neighbours": [{"atoms": "Al2–As5", "group": "AsH₃, which leaves", "length_ang": 2.803, "bond_order": 0.38, "charge": 0.25}, {"atoms": "Al2–O1", "group": "OH", "length_ang": 1.77, "bond_order": 0.58, "charge": -0.94, "hydrogen_bonds_accepted": 1, "angle_from_the_leaving_atom": 104}, {"atoms": "Al2–O3", "group": "OH₂", "length_ang": 1.892, "bond_order": 0.38, "charge": -0.74, "hydrogen_bonds_accepted": 0, "angle_from_the_leaving_atom": 83}, {"atoms": "Al2–O4", "group": "OH", "length_ang": 1.783, "bond_order": 0.59, "charge": -0.94, "hydrogen_bonds_accepted": 1, "angle_from_the_leaving_atom": 135}, {"atoms": "Al2–F6", "group": "F", "length_ang": 1.749, "bond_order": 0.49, "charge": -0.68, "hydrogen_bonds_accepted": 0, "angle_from_the_leaving_atom": 77}]}, {"point": "the products' complex", "molecules": "AlH₄O₃F + AsH₃ + 3 H₂O", "free_energy_at_25_C_kJ_per_mol": {"ωB97M-V": -113.5, "PBE0-D3(BJ)": -108.5, "r²SCAN-D4": -118.6, "LC-ωPBE-D3(BJ)": -108.2, "ωB97M-V in C-PCM": -116.2}, "energy_without_thermal_terms_by_ωB97M-V_kJ_per_mol": -163.7, "centre": "Al2", "centre's_charge": 1.61, "centre's_neighbours": [{"atoms": "Al2–As5", "group": "AsH₃, which leaves", "length_ang": 4.283, "bond_order": 0, "charge": 0.13}, {"atoms": "Al2–O1", "group": "OH", "length_ang": 1.744, "bond_order": 0.61, "charge": -0.95, "hydrogen_bonds_accepted": 1}, {"atoms": "Al2–O3", "group": "OH₂", "length_ang": 1.838, "bond_order": 0.42, "charge": -0.75, "hydrogen_bonds_accepted": 0}, {"atoms": "Al2–O4", "group": "OH", "length_ang": 1.745, "bond_order": 0.61, "charge": -0.95, "hydrogen_bonds_accepted": 1}, {"atoms": "Al2–F6", "group": "F", "length_ang": 1.701, "bond_order": 0.56, "charge": -0.66, "hydrogen_bonds_accepted": 0}], "imaginary_modes_counted_as_real_per_cm": ["16i"]}], "barrier": {"at_25_C_kJ_per_mol": {"ωB97M-V": 52.7, "PBE0-D3(BJ)": 44.0, "r²SCAN-D4": 40.1, "LC-ωPBE-D3(BJ)": 44.4, "ωB97M-V in C-PCM": 57.3}, "range_over_the_methods_kJ_per_mol": 17.2, "that_range_as_percent_of_ωB97M-V's_barrier": 33, "by_ωB97M-V_it_runs": "from intermediate 1 to saddle 2", "its_parts_by_ωB97M-V_kJ_per_mol": {"energy_in_a_vacuum": 58.6, "the_continuum": 0.0, "zero_point_energy": -10.7, "thermal_enthalpy": -3.0, "minus_T_times_entropy": 7.8}, "the_same_rise_by_the_structures'_B3LYP-D4_kJ_per_mol": 43.2}, "rates": [{"celsius": 25, "barrier_by_ωB97M-V_kJ_per_mol": 52.7, "log10_of_the_rate_per_second_with_1_mol_per_L_of_etchant": {"ωB97M-V": 3.6, "PBE0-D3(BJ)": 5.1, "r²SCAN-D4": 5.8, "LC-ωPBE-D3(BJ)": 5.0, "ωB97M-V in C-PCM": 2.8}}, {"celsius": 80, "barrier_by_ωB97M-V_kJ_per_mol": 53.7, "log10_of_the_rate_per_second_with_1_mol_per_L_of_etchant": {"ωB97M-V": 4.9, "PBE0-D3(BJ)": 6.2, "r²SCAN-D4": 6.8, "LC-ωPBE-D3(BJ)": 6.1, "ωB97M-V in C-PCM": 4.2}}], "another_path": {"mechanism": "direct: no adduct of the new group was found to lie on the path", "points": ["the reactants' complex", {"point": "saddle 4", "what": "Between the two ends of its descents, H13 moves from O4 to O7, H16 moves from F6 to As5 and H18 moves from O7 to F6.", "unstable_mode_per_cm": "613i", "that_mode_mostly_changes": ["F6–H16", "As5–H16"], "free_energy_at_25_C_kJ_per_mol": {"ωB97M-V": 34.8, "PBE0-D3(BJ)": 18.9, "r²SCAN-D4": 16.0, "LC-ωPBE-D3(BJ)": 19.8, "ωB97M-V in C-PCM": 38.6}, "energy_without_thermal_terms_by_ωB97M-V_kJ_per_mol": -11.0, "centre": "Al2", "centre's_charge": 1.41, "centre's_neighbours": [{"atoms": "Al2–As5", "group": "AsH₃, which leaves", "length_ang": 2.476, "bond_order": 0.67, "charge": 0.04}, {"atoms": "Al2–O1", "group": "OH", "length_ang": 1.746, "bond_order": 0.62, "charge": -0.93, "hydrogen_bonds_accepted": 1, "angle_from_the_leaving_atom": 116}, {"atoms": "Al2–O3", "group": "OH", "length_ang": 1.737, "bond_order": 0.66, "charge": -0.99, "hydrogen_bonds_accepted": 0, "angle_from_the_leaving_atom": 110}, {"atoms": "Al2–O4", "group": "OH₂", "length_ang": 1.824, "bond_order": 0.44, "charge": -0.77, "hydrogen_bonds_accepted": 0, "angle_from_the_leaving_atom": 102}], "other_changing_bonds": [{"atoms": "O4–H13", "length_ang": 1.022, "bond_order": 0.65}, {"atoms": "As5–H16", "length_ang": 1.661, "bond_order": 0.69}, {"atoms": "F6–H16", "length_ang": 1.322, "bond_order": 0.25}, {"atoms": "O7–H13", "length_ang": 1.559, "bond_order": 0.17}]}, {"point": "intermediate 3", "what": "an intermediate with the bond whole, and no new group other than water on the metal", "molecules": "AlAsH₉O₄⁺ + F⁻ + 2 H₂O", "free_energy_at_25_C_kJ_per_mol": {"ωB97M-V": -41.9, "PBE0-D3(BJ)": -33.1, "r²SCAN-D4": -45.3, "LC-ωPBE-D3(BJ)": -43.4, "ωB97M-V in C-PCM": -25.9}, "energy_without_thermal_terms_by_ωB97M-V_kJ_per_mol": -100.8, "centre": "Al2", "centre's_charge": 1.44, "centre's_neighbours": [{"atoms": "Al2–As5", "group": "AsH₃, which leaves", "length_ang": 2.879, "bond_order": 0.35, "charge": 0.25}, {"atoms": "Al2–O1", "group": "OH₂", "length_ang": 1.845, "bond_order": 0.43, "charge": -0.76, "hydrogen_bonds_accepted": 0, "angle_from_the_leaving_atom": 85}, {"atoms": "Al2–O3", "group": "OH", "length_ang": 1.753, "bond_order": 0.61, "charge": -0.95, "hydrogen_bonds_accepted": 1, "angle_from_the_leaving_atom": 89}, {"atoms": "Al2–O4", "group": "OH", "length_ang": 1.743, "bond_order": 0.65, "charge": -0.98, "hydrogen_bonds_accepted": 0, "angle_from_the_leaving_atom": 82}, {"atoms": "Al2–O8", "group": "OH₂", "length_ang": 1.919, "bond_order": 0.38, "charge": -0.73, "hydrogen_bonds_accepted": 0, "angle_from_the_leaving_atom": 173}]}, {"point": "saddle 5", "what": "Between the two ends of its descents, Al2–F6 forms, Al2–As5 breaks, H17 moves from O7 to O8 and H18 moves from F6 to O7.", "unstable_mode_per_cm": "84i", "that_mode_mostly_changes": ["Al2–F6"], "free_energy_at_25_C_kJ_per_mol": {"ωB97M-V": -5.1, "PBE0-D3(BJ)": -3.0, "r²SCAN-D4": -10.5, "LC-ωPBE-D3(BJ)": -9.3, "ωB97M-V in C-PCM": -1.3}, "energy_without_thermal_terms_by_ωB97M-V_kJ_per_mol": -55.6, "centre": "Al2", "centre's_charge": 1.4, "centre's_neighbours": [{"atoms": "Al2–As5", "group": "AsH₃, which leaves", "length_ang": 2.593, "bond_order": 0.5, "charge": 0.3}, {"atoms": "Al2–O1", "group": "OH", "length_ang": 1.75, "bond_order": 0.59, "charge": -0.94, "hydrogen_bonds_accepted": 1, "angle_from_the_leaving_atom": 100}, {"atoms": "Al2–O3", "group": "OH", "length_ang": 1.748, "bond_order": 0.6, "charge": -0.94, "hydrogen_bonds_accepted": 1, "angle_from_the_leaving_atom": 100}, {"atoms": "Al2–O4", "group": "OH", "length_ang": 1.74, "bond_order": 0.67, "charge": -0.98, "hydrogen_bonds_accepted": 0, "angle_from_the_leaving_atom": 95}, {"atoms": "Al2–F6", "group": "FH", "length_ang": 2.649, "bond_order": 0.12, "charge": -0.54, "hydrogen_bonds_accepted": 0, "angle_from_the_leaving_atom": 172}], "other_changing_bonds": [{"atoms": "F6–H18", "length_ang": 1.024, "bond_order": 0.54}, {"atoms": "O7–H18", "length_ang": 1.389, "bond_order": 0.28}]}, "the products' complex"], "barrier_at_25_C_kJ_per_mol": {"ωB97M-V": 45.8, "PBE0-D3(BJ)": 39.9, "r²SCAN-D4": 37.7, "LC-ωPBE-D3(BJ)": 34.4, "ωB97M-V in C-PCM": 58.7}}, "net_reaction": {"about": "That bond's reaction with the neutral reagent, between separate molecules in the continuum with no explicit water, each at 1 mol/L but for water, which is pure. Against eight measured equilibria, ωB97M-V's net reactions are 28 kJ/mol (109%) too favourable for the four in which HF replaces a borate's OH, and 6 (47%) off on average for the rest. Against the NBS tables (Wagman et al., J. Phys. Chem. Ref. Data 11, Suppl. 2, 1982), ωB97M-V in SMD hydrates a lone HF 14 kJ/mol (43%) too weakly, and a water 4 kJ/mol (16%) too strongly, which by itself makes the side with HF too high.", "smiles": "F + [OH][Al]([OH])(<-[OH2])[AsH2] >> [AsH3] + [OH][Al]([OH])(<-[OH2])[F]", "free_energy_at_25_C_kJ_per_mol": {"ωB97M-V": -142.4, "PBE0-D3(BJ)": -128.6, "r²SCAN-D4": -143.4, "LC-ωPBE-D3(BJ)": -134.8, "CCSD(T)": -141.9, "ωB97M-V in C-PCM": -138.8}, "energy_without_thermal_terms_by_ωB97M-V_kJ_per_mol": -135.2}, "starts_in_the_search": 9171, "series": ["Al(OH)₂(H₂O) bound to an element of group V, in which what changes is the group that leaves", "M(OH)₂(H₂O)–AsH₂, in which what changes is the element M", "Al(OH)₂(H₂O)–AsH₂ with each etchant"], "structures_ang": {"the separate cluster": ["O 0.458 1.807 -0.944", "Al -0.248 0.541 0.032", "O -1.891 0.882 0.514", "O -0.658 -0.780 -1.293", "As 1.225 -0.371 1.772", "H 1.418 1.811 -1.053", "H -2.032 1.313 1.367", "H 0.033 -1.028 -1.933", "H -1.110 -1.601 -1.029", "H 2.277 -0.845 0.769", "H 0.527 -1.729 1.798"], "the reactants' complex": ["O 1.446 1.500 -1.150", "Al 0.753 -0.056 -0.606", "O 0.490 -1.190 -1.920", "O -0.904 0.523 -0.052", "As 1.859 -1.222 1.242", "F 1.049 3.579 -0.068", "O -1.187 -3.150 -1.074", "O -2.511 -1.423 0.542", "O -0.956 2.634 1.477", "H 2.352 1.484 -1.494", "H 0.175 -0.847 -2.769", "H -1.570 -0.194 0.229", "H -2.070 -2.142 0.013", "H 2.001 0.045 2.084", "H 3.262 -1.082 0.654", "H 1.238 2.657 -0.554", "H -0.535 -2.485 -1.423", "H -0.651 -3.803 -0.598", "H -2.418 -1.693 1.469", "H -0.966 1.306 0.588", "H -0.216 3.109 1.034", "H -0.641 2.452 2.376"], "saddle 1": ["O -0.287 -0.041 1.544", "Al -0.376 0.712 -0.057", "O 0.963 0.283 -1.148", "O -1.628 -0.514 -0.833", "As -1.615 2.803 -0.469", "F 1.244 2.164 0.892", "O 0.395 -2.632 1.547", "O -0.982 -3.014 -0.733", "O 3.004 1.742 -0.641", "H 0.245 0.443 2.190", "H 2.348 1.104 -1.076", "H -1.399 -1.509 -0.834", "H -2.562 -0.424 -0.582", "H -1.638 3.253 0.989", "H -3.005 2.173 -0.379", "H 0.725 -0.113 -1.997", "H 0.151 -1.665 1.611", "H -0.011 -3.052 2.320", "H -0.434 -2.996 0.099", "H -0.372 -3.266 -1.443", "H 2.091 2.083 0.269", "H 3.144 2.468 -1.270"], "intermediate 1": ["O 0.197 -0.414 1.328", "Al -0.208 -1.537 -0.071", "O -0.730 -0.421 -1.344", "O 2.183 1.171 0.803", "As 1.691 -2.939 -0.706", "F -1.538 -2.437 0.522", "O -1.729 1.147 2.081", "O 1.165 1.526 -1.683", "O -2.509 1.453 -0.489", "H -0.555 0.175 1.684", "H -0.967 -0.803 -2.202", "H 3.029 0.699 0.764", "H 1.008 0.185 1.191", "H 2.671 -1.768 -0.652", "H 1.997 -3.363 0.729", "H -2.137 1.299 1.186", "H 1.932 1.344 -0.144", "H -2.408 0.695 2.605", "H 1.747 1.259 -2.411", "H 0.476 0.815 -1.629", "H -1.908 0.756 -0.862", "H -3.407 1.158 -0.703"], "saddle 2": ["O -0.658 0.295 2.202", "Al 0.953 0.920 1.878", "O 1.973 -0.495 1.670", "O -2.187 -0.275 -1.988", "As 0.903 2.097 -0.298", "F 1.510 1.955 3.121", "O -1.616 -1.461 0.414", "O 0.455 -0.048 -2.372", "O 0.994 -1.892 -0.505", "H -1.347 0.937 2.423", "H 2.928 -0.356 1.606", "H -0.543 -0.123 -2.364", "H -2.661 -0.900 -2.557", "H 2.141 2.939 -0.482", "H -0.131 3.194 -0.289", "H 0.747 -0.781 -1.747", "H 0.058 -1.939 -0.206", "H -1.313 -0.815 1.113", "H -2.207 -2.085 0.862", "H 0.660 0.981 -1.610", "H -2.096 -0.733 -1.115", "H 1.438 -1.417 0.242"], "intermediate 2": ["O 1.784 1.186 -0.375", "Al 1.255 -0.406 0.219", "O -0.292 0.458 1.029", "O 1.584 -1.113 1.821", "As -0.539 -1.613 -1.312", "F 2.423 -1.371 -0.686", "O -2.061 1.531 -0.617", "O -0.789 -1.330 3.023", "O 0.065 2.463 -1.994", "H 2.600 1.142 -0.892", "H -1.013 0.837 0.441", "H -0.719 -0.076 1.743", "H 2.283 -1.780 1.836", "H -0.837 -0.978 -2.648", "H -1.956 -1.798 -0.830", "H -0.784 -0.948 3.913", "H -2.483 0.836 -1.146", "H -1.368 1.925 -1.212", "H 0.167 -1.394 2.756", "H -0.259 -3.016 -1.787", "H 0.734 2.029 -1.391", "H 0.206 3.416 -1.892"], "saddle 3": ["O 1.754 1.029 -0.418", "Al 1.216 -0.517 0.257", "O -0.381 0.199 0.977", "O 1.670 -1.011 1.909", "As -0.526 -1.524 -1.695", "F 2.224 -1.663 -0.596", "O -2.159 1.473 -0.460", "O -0.586 -1.092 3.329", "O -0.047 2.431 -1.837", "H 2.556 0.981 -0.957", "H -1.124 0.629 0.449", "H -0.715 -0.176 1.832", "H 2.403 -1.636 1.971", "H -0.140 -1.247 -3.132", "H -2.004 -1.227 -1.835", "H -0.549 -0.526 4.115", "H -2.634 0.858 -1.039", "H -1.468 1.893 -1.040", "H 0.353 -1.164 3.007", "H -0.623 -3.029 -1.827", "H 0.651 1.947 -1.312", "H 0.131 3.373 -1.697"], "the products' complex": ["O -1.556 -0.598 -0.774", "Al -0.310 0.233 -1.668", "O 0.674 1.086 -0.371", "O 0.753 -0.866 -2.510", "As -1.455 2.822 1.546", "F -0.885 1.496 -2.652", "O 1.680 -0.612 1.215", "O 2.289 -2.341 -0.816", "O -0.912 -1.279 1.772", "H -2.152 -1.202 -1.237", "H 1.149 0.443 0.301", "H 0.168 1.734 0.177", "H 1.287 -0.520 -3.239", "H -1.511 4.261 2.037", "H -1.776 2.221 2.905", "H 3.209 -2.308 -1.119", "H 1.772 -1.829 -1.494", "H 1.987 -1.291 0.562", "H 0.809 -0.953 1.542", "H -2.899 2.804 1.068", "H -1.115 -2.216 1.911", "H -1.207 -1.082 0.844"], "saddle 4": ["O -1.551 1.314 -1.152", "Al -0.558 1.187 0.278", "O -0.260 2.718 1.043", "O 0.998 0.450 -0.325", "As -1.293 -0.485 1.950", "F 1.075 -1.760 3.211", "O 2.573 -0.623 1.416", "O 1.074 -0.981 -2.477", "O -1.413 -0.321 -3.276", "H -2.405 1.761 -1.075", "H 0.099 2.730 1.940", "H 1.028 -0.132 -1.162", "H 1.634 0.044 0.365", "H -2.187 -1.517 1.315", "H -2.255 0.108 2.944", "H -0.054 -1.256 2.742", "H 3.132 0.031 1.863", "H 2.039 -1.062 2.140", "H 0.174 -0.819 -2.871", "H 1.101 -1.929 -2.274", "H -1.519 0.318 -2.519", "H -1.432 0.224 -4.077"], "intermediate 3": ["O 0.286 -0.347 1.121", "Al 0.930 0.677 -0.272", "O -0.300 1.272 -1.371", "O 2.639 0.642 -0.610", "As 0.972 -1.791 -1.754", "F -0.772 1.394 2.550", "O -2.492 1.630 0.392", "O 0.873 2.199 0.896", "O -1.135 -2.540 0.841", "H -0.203 0.220 1.820", "H -0.512 0.752 -2.157", "H 3.170 1.328 -0.180", "H -1.799 1.515 -0.297", "H 1.655 -1.795 -3.106", "H -0.294 -2.495 -2.201", "H -1.356 -2.710 -0.089", "H -0.246 -1.189 0.972", "H -1.986 1.566 1.230", "H 0.191 2.063 1.651", "H 0.703 3.062 0.486", "H -1.993 -2.434 1.284", "H 1.668 -3.018 -1.205"], "saddle 5": ["O 0.583 -0.849 0.998", "Al 1.203 0.123 -0.318", "O -0.145 0.711 -1.263", "O 2.718 0.973 -0.229", "As 2.086 -1.750 -1.878", "F 0.638 2.151 1.290", "O -1.707 2.103 1.856", "O -2.586 0.572 -0.105", "O -1.914 -1.857 1.056", "H 1.218 -1.351 1.527", "H 0.022 1.367 -1.954", "H 2.724 1.770 0.319", "H -2.113 2.983 1.802", "H 2.612 -1.380 -3.239", "H 1.107 -2.824 -2.270", "H -1.953 -2.608 0.445", "H -2.137 1.550 1.130", "H -0.356 2.156 1.536", "H -2.512 -0.329 0.289", "H -1.743 0.655 -0.624", "H -0.967 -1.552 1.032", "H 3.223 -2.613 -1.398"]}, "run_times": ["search by a learned potential (OrbMol-v2) plus a model of solvation, 6 runs (11 to 22 atoms): 92 to 1,599 s each on 16 vCPUs (AMD EPYC).", "convergence of saddles, with the descents to their ends, by B3LYP-D4 in C-PCM water, in PySCF, 7 runs (22 atoms): 444 to 1,455 s each on 8 vCPUs (AMD EPYC, Intel Xeon).", "relaxation of the lowest candidates by B3LYP-D4 in C-PCM water, in PySCF, 8 runs (22 atoms): 109 to 582 s each on 8 vCPUs (AMD EPYC, Intel Xeon).", "vibrations by B3LYP-D4 in C-PCM water, in PySCF, 10 runs (22 atoms): 387 to 797 s each on 16 vCPUs (AMD EPYC, Intel Xeon).", "def2-TZVPD single points in PySCF, in four functionals in SMD water, and in ωB97M-V also in C-PCM and a vacuum, 20 runs (2 to 22 atoms): 11 to 856 s each on 4 vCPUs (AMD EPYC, Intel Xeon).", "relaxation of the lowest candidates by B3LYP-D4 in C-PCM water, in PySCF, 9 runs (2 to 11 atoms): 12 to 121 s each on 4 vCPUs (AMD EPYC, Intel Xeon).", "vibrations by B3LYP-D4 in C-PCM water, in PySCF, 6 runs (2 to 11 atoms): 7 to 199 s each on 4 vCPUs (AMD EPYC, Intel Xeon).", "search by a learned potential (OrbMol-v2) plus a model of solvation, 3 runs (2 to 9 atoms): 11 to 191 s each on 4 vCPUs (AMD EPYC)."]}